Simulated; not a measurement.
{"formula": "Rb2ZnCl4", "space_group": "Pnma", "property": "refractive index and optical absorption", "method": {"name": "r²SCAN+rVV10 by independent particles, moved to HSE06's gap, without excitons, local fields, phonons or spin–orbit coupling", "program": "dft", "known_error": "In our tests on 54 crystals with direct gaps over 1.2 eV, it missed the refractive index measured below the gap by 3% on average, while Abbe numbers were about a quarter too high, and absorption near the edge was often only half the measured."}, "notes": ["The onsets rest on HSE06's gap, which is too narrow in such halides, and leave out excitons, which lower a real edge and so take back part of that error. In our tests on five, that gap lay from 1.5 eV under the measured edge of absorption to 0.3 above it.", "The remaining notes are on the crystal's structure and ground state.", "The gap of a halide in r²SCAN+rVV10 is typically 25 to 35% too narrow, by our tests."], "values": {"refractive_index_at_long_wavelengths": 1.63, "electronic_permittivity": 2.67, "refractive_index_at_589_nm": 1.65, "refractive_index_at_589_nm_by_polarisation": {"along a": 1.66, "along b": 1.65, "along c": 1.65}, "birefringence_at_long_wavelengths": 0.018, "birefringence_at_589_nm": 0.019, "abbe_number": 48, "onset_of_direct_absorption_at_1_per_μm_eV": 6.08, "onset_above_band_gap_eV": 0.1, "onset_of_direct_absorption_at_10_per_μm_eV": 6.83, "direct_absorption_at_589_nm_per_μm": 0, "efficiency_of_an_ideal_solar_cell_0.5_μm_thick_by_direct_absorption_percent": 0.0}, "structure": {"cell": {"a": 9.23, "b": 7.092, "c": 12.513}, "sites": [["Rb", "4c", 0.0201, 0.25, 0.1743], ["Rb", "4c", 0.3726, 0.25, 0.9128], ["Zn", "4c", 0.2737, 0.25, 0.5763], ["Cl", "4c", 0.0161, 0.25, 0.9088], ["Cl", "4c", 0.1853, 0.25, 0.4074], ["Cl", "8d", 0.1757, 0.506, 0.6541]], "relaxed_in": "r²SCAN+rVV10", "starting_structure": "a calculated one from the Materials Project"}, "ground_state": {"method": "r²SCAN+rVV10", "program": "dft", "energy_above_hull_meV_per_atom": 0, "magnetic_order": "none"}, "notes_on_the_results": {"notes": ["Every transition is moved up by 0.83 eV, which makes the least direct gap 5.98 eV, as in HSE06. That is also its band gap.", "The transition across r²SCAN+rVV10's least direct gap, at Γ, is allowed: its Kane energy 2|p|²/m is 1.96 eV, as a mean over polarisations (0.00 along a, 5.9 along b and 0.00 along c).", "Some polarisation reaches 1 per μm at 5.99 eV, and at 6.31 eV all of them do, a spread of 0.32 eV. By axis, it is first reached at 6.31 eV along a, 5.99 eV along b and 6.17 eV along c.", "Up to 13 eV, the mean ε₂, smoothed, has peaks of 1.8 at 7.8 eV and 4.2 at 9.3 eV."]}, "run_times": {"this_property": ["HSE06 single point with band energies (28 atoms, 8 k-points, bands at 4 k-points): 36 s on 32 vCPUs (AMD EPYC).", "r²SCAN+rVV10 single point with independent-particle optics, 2 runs (28 atoms, 24 k-points): 30 s (1 k-point for the optics, 79 empty bands) and 4.7 min (144 empty bands) on 16 vCPUs (AMD EPYC).", "Together these used 1.7 vCPU-hours."]}}